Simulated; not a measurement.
{"formula": "BaAgScTe2Se", "space_group": "Cmcm", "property": "electric field gradients and quadrupole couplings", "method": {"name": "r²SCAN+rVV10", "program": "dft", "known_error": "In our tests on 74 crystals, 83 quadrupole couplings of various elements lay typically 10% from the measured ones, and within 25% four times in five, though small ones can be far off."}, "notes": ["The gradients are for atoms at rest. Vzz is the tensor's principal value of largest size. A coupling is the size of eQVzz/h, for the isotope's tabulated quadrupole moment Q (Stone, IAEA, INDC(NDS)-0833, 2021).", "Spin–orbit coupling is left out, which can move the gradients at and beside Te. In our tests it moved some heavy elements' by next to nothing, and Bi's in Bi₂Se₃ by over half.", "The remaining notes are on the crystal's structure and ground state.", "r²SCAN+rVV10 puts Cu's and Ag's filled d levels too high, so such a compound's gap is typically 0.6 to 1.1 eV too narrow, and can close.", "With spin–orbit coupling a gap in r²SCAN+rVV10 is usually too narrow, so it needn't be nearer the real one than the gap without."], "caution": "Some of these results are doubtful; see the notes after them.", "values": {"sites": {"Ag": {"Vzz_1e21_V_per_m2": -0.56, "asymmetry": 0.86}, "Ba": {"Vzz_1e21_V_per_m2": -1.37, "asymmetry": 0.62, "isotope": "137Ba", "quadrupole_coupling_size_MHz": 7.81, "highest_NQR_line_MHz": 4.15}, "Sc": {"Vzz_1e21_V_per_m2": 1.41, "asymmetry": 0.23, "Vzz_axis": "at 28° to its shortest bond (to Se)", "isotope": "45Sc", "quadrupole_coupling_size_MHz": 7.49, "highest_NQR_line_MHz": 1.6}, "Te": {"Vzz_1e21_V_per_m2": 8.35, "asymmetry": 0.74}, "Se": {"Vzz_1e21_V_per_m2": 2.69, "asymmetry": 0.66}}}, "structure": {"cell": {"a": 4.347, "b": 14.564, "c": 10.768}, "sites": [["Ag", "4c", 0, 0.472, 0.25], ["Ba", "4c", 0, 0.7425, 0.25], ["Sc", "4a", 0, 0, 0], ["Te", "8f", 0, 0.3635, 0.0432], ["Se", "4c", 0, 0.0722, 0.25]], "relaxed_in": "r²SCAN+rVV10", "starting_structure": "a calculated one from the Open Quantum Materials Database"}, "ground_state": {"method": "r²SCAN+rVV10", "program": "dft", "energy_above_hull_meV_per_atom": 46, "magnetic_order": "none"}, "notes_on_the_results": {"notes": ["Where the asymmetry is near 1, Vzz's sign and axis say little."]}, "run_times": {"this_property": ["r²SCAN+rVV10 single point with electric field gradients (12 atoms, 120 k-points): 32 s on 4 vCPUs (AMD EPYC)."]}}